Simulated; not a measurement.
{"formula": "CsBa2SnS4Cl", "space_group": "P2_1/c", "property": "the band gap in LAK, TASK, mTASK or HLE17, semilocal stand-ins for a hybrid", "method": {"name": "a meta-GGA made for gaps, starting from the crystal as relaxed in r²SCAN+rVV10", "program": "VASP 6.6.1", "settings": {"functional": "mTASK"}, "run_in": "mTASK", "in_general": "Each meta-GGA is self-consistent on the ground state's structure and magnetic order, without spin–orbit coupling. Against measured gaps, our mean signed errors for s–p semiconductors and for insulators over 4.5 eV were: TASK +0.1 and −0.5 eV, mTASK +0.4 and +0.5, LAK −0.2 and −2.4, HLE17 −0.3 and −1.7, and r²SCAN −0.6 and −2.5. All were low for oxides with empty d shells, and TASK averaged −0.7 in oxides and fluorides. VASP gives the levels, and our own scripts find the band edges. Any check in GPAW calls Libxc through a wrapper of our own for LAK and HLE17, and makes some of its PAW files afresh."}, "values": {"band_gap_in_mTASK_in_eV": 3.93, "excess_of_the_least_direct_gap_over_the_band_gap_in_mTASK_in_eV": 0.04}, "structure": {"cell": {"a": 9.986, "b": 8.824, "c": 12.534, "beta": 90.74}, "sites": [["Cs", "4e", 0.0214, 0.0844, 0.328], ["Ba", "4e", 0.2473, 0.6032, 0.4769], ["Ba", "4e", 0.4798, 0.0936, 0.3219], ["Sn", "4e", 0.2576, 0.1883, 0.5995], ["S", "4e", 0.06, 0.1746, 0.0582], ["S", "4e", 0.2809, 0.1279, 0.7852], ["S", "4e", 0.2828, 0.5387, 0.9991], ["S", "4e", 0.4466, 0.1585, 0.0619], ["Cl", "4e", 0.2832, 0.6713, 0.7262]], "relaxed_in": "r²SCAN+rVV10", "starting_structure": "a measured one from the Crystallography Open Database"}, "notes_on_the_results": {"notes": ["Band gap in mTASK, by VASP, on the structure that r²SCAN+rVV10 gave: 3.93 eV, indirect, from Γ to a point near k = (0, 0.39, 0). At their nearest, the two edges' k-points lie 0.28 Å⁻¹ apart. The least direct gap is 3.98 eV, at a point near k = (0, 0.39, 0). Here k is in the reciprocal axes of the conventional cell.", "Band gap in r²SCAN+rVV10 itself, by our DFT code in the ground state: 3.14 eV, indirect, from Γ to a point near k = (0.01, 0.44, 0.07)."]}, "run_times": {"this_calculation": ["VASP, mTASK ground state and band-edge search (36 atoms, 12 k-points): 69 min on 16 vCPUs (AMD EPYC)."]}}